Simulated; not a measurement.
{"formula": "Ba2PdZn3Ge4", "space_group": "P-4m2", "property": "plasma frequency and Fermi velocity", "method": {"name": "r²SCAN", "program": "The DFT code and BoltzTraP2 26.3.1", "known_error": "In our tests on 28 metals, its plasma frequencies missed the measured ones by 13% in the median and were mostly too high, most of all in the magnets Fe and FeSn, at 1.7 and 2.6 times the measured."}, "notes": ["BoltzTraP2 interpolated the bands from 654 irreducible k-points. The sums over the Fermi surface are at 300 K, without spin–orbit coupling. The plasma frequency is Drude's, unscreened. All electrons are taken to have one mean free path λ, which isn't calculated. Correlations that make electrons heavier are left out."], "values": {"plasma_frequency_eV": 4.32, "rms_fermi_velocity_1e5_m_per_s": 6.8, "resistivity_times_mean_free_path_1e-16_ohm_m2": 19.4, "lowest_plasma_frequency_eV": 2.77, "highest_plasma_frequency_eV": 4.91, "resistivity_times_mean_free_path_along_best_axis_1e-16_ohm_m2": 15.0, "resistivity_times_mean_free_path_along_worst_axis_1e-16_ohm_m2": 47.3}, "structure": {"cell": {"a": 4.519, "c": 10.546}, "sites": [["Ba", "2g", 0, 0.5, 0.2488], ["Pd", "1a", 0, 0, 0], ["Zn", "1b", 0.5, 0.5, 0], ["Zn", "2g", 0, 0.5, 0.6288], ["Ge", "1c", 0.5, 0.5, 0.5], ["Ge", "1d", 0, 0, 0.5], ["Ge", "2g", 0, 0.5, 0.8792]], "relaxed_in": "r²SCAN", "starting_structure": "a calculated one from the Alexandria database"}, "ground_state": {"method": "r²SCAN", "program": "dft", "energy_above_hull_meV_per_atom": 63, "magnetic_order": "none"}, "notes_on_the_results": {"notes": ["The plasma frequency is 4.91 eV in the ab plane and 2.77 along c, with a root mean square of 4.32. On their own k-mesh, these sums have 0.33 states per eV and atom at the Fermi level.", "The resistivity times λ is 15.0 × 10⁻¹⁶ Ω m² in the ab plane and 47.3 along c, with a harmonic mean of 19.4."]}, "run_times": {"this_property": ["r²SCAN single point with band energies (10 atoms, 196 k-points, bands at 50 k-points): 23 s on 4 vCPUs (AMD EPYC).", "r²SCAN single point with band energies, 6 runs (10 atoms, 196 k-points): from 12 s (bands at 105 k-points) to 33 s (bands at 320 k-points) on 16 vCPUs (AMD EPYC), summing to 2.6 min.", "BoltzTraP2, band interpolation and Boltzmann transport, 4 runs (10 atoms, 6 bands): from 4 s (50 irreducible k-points) to 11 s (654 irreducible k-points) on 4 vCPUs (AMD EPYC), summing to 26 s.", "Together these used 44 vCPU-minutes."]}}